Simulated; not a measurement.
{"formula": "CsBiZnTe3", "space_group": "Cmcm", "property": "electric field gradients and quadrupole couplings", "method": {"name": "r²SCAN+rVV10", "program": "dft", "known_error": "In our tests on 74 crystals, 83 quadrupole couplings of various elements lay typically 10% from the measured ones, and within 25% four times in five, though small ones can be far off."}, "notes": ["The gradients are for atoms at rest. Vzz is the tensor's principal value of largest size. A coupling is the size of eQVzz/h, for the isotope's tabulated quadrupole moment Q (Stone, IAEA, INDC(NDS)-0833, 2021, and for Bi arXiv:2503.19488). A site's number counts its element's sites in the structure's order. The gradients are calculated with harder PAW data than usual, which can change the gradients at elements other than Bi by about a tenth.", "Spin–orbit coupling is left out, which can move the gradients at and beside Bi and Te. In our tests it moved some heavy elements' by next to nothing, and Bi's in Bi₂Se₃ by over half.", "The remaining notes are on the crystal's structure and ground state.", "The ground state's two gaps alone don't show whether spin–orbit coupling has inverted the bands.", "Without spin–orbit coupling, the gap in r²SCAN+rVV10 of a compound of Pb, Bi or Po can be far wider than the real one, as it is in PbTe and Bi₂Te₃.", "With spin–orbit coupling a gap in r²SCAN+rVV10 is usually too narrow, unless the bands are inverted, so it needn't be nearer the real one than the gap without."], "values": {"sites": {"Cs": {"Vzz_1e21_V_per_m2": 3.88, "asymmetry": 0.32, "isotope": "133Cs", "quadrupole_coupling_size_MHz": 0.322, "highest_NQR_line_MHz": 0.068}, "Bi": {"Vzz_1e21_V_per_m2": 15.6, "asymmetry": 0.03, "Vzz_axis": "along c", "isotope": "209Bi", "quadrupole_coupling_size_MHz": 159, "highest_NQR_line_MHz": 26.6}, "Zn": {"Vzz_1e21_V_per_m2": -3.08, "asymmetry": 0.48, "isotope": "67Zn", "quadrupole_coupling_size_MHz": 9.09, "highest_NQR_line_MHz": 2.62}, "Te1": {"Vzz_1e21_V_per_m2": 24.4, "asymmetry": 0.65}, "Te2": {"Vzz_1e21_V_per_m2": -5.23, "asymmetry": 0.15}}}, "structure": {"cell": {"a": 4.457, "b": 16.581, "c": 11.798}, "sites": [["Cs", "4c", 0, 0.2585, 0.25], ["Bi", "4a", 0, 0, 0], ["Zn", "4c", 0, 0.5453, 0.25], ["Te", "4c", 0, 0.9461, 0.25], ["Te", "8f", 0, 0.3734, 0.5564]], "relaxed_in": "r²SCAN+rVV10", "starting_structure": "a calculated one, made by putting other elements into a structure from the Materials Project or the Crystallography Open Database and relaxing it with the learned potential PET-OMat"}, "ground_state": {"method": "r²SCAN+rVV10", "program": "dft", "energy_above_hull_meV_per_atom": 1, "magnetic_order": "none"}, "notes_on_the_results": {"notes": ["Among the atoms of Bi, Vzz lies along 2 different directions.", "By Löwdin's projections, Bi's p orbital along the axis of Vzz holds 0.80 electrons, and the two across it 0.86 each on average. These counts move charge from anions to cations, so they compare only between sites with like neighbours, and to about 0.03 electron. In our tests an imbalance of under 0.2 electron followed the gradient poorly."]}, "run_times": {"this_property": ["r²SCAN+rVV10 single point with electric field gradients (12 atoms, 120 k-points, 800 eV cutoff): 1.9 min on 4 vCPUs (AMD EPYC).", "r²SCAN+rVV10 single point (12 atoms, 120 k-points): 63 s on 4 vCPUs (Intel Xeon).", "Together these used 12 vCPU-minutes."]}}